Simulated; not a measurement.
{"formula": "YSb", "space_group": "Fm-3m", "property": "relaxed structure and ground state", "method": {"name": "r²SCAN+D3", "program": "dft", "in_general": "The crystal is relaxed with density functional theory in a plane-wave PAW code, using r²SCAN+D3, with spin. That is r²SCAN, a meta-GGA functional, with the D3(BJ) correction for dispersion forces. DFT starts from a learned potential's guess (PET-MAD or PET-OMat) where that lies near the starting structure, and from the starting structure too where the guess goes far. A few collinear magnetic orders are tried wherever a moment survives, and the relaxation keeps the starting symmetry unless such an order lowers it. All this is at 0 K, for perfectly ordered crystals, without zero-point energy, spin–orbit coupling or a Hubbard U. D3 adds an attraction between pairs of atoms, whose strength goes by their elements and their numbers of neighbours. It is used with Becke–Johnson damping and without its three-body term. D4 has one, but its pair terms differ too, since they depend on charges and have other fitted numbers. In the binding between layers, chains or molecules, that difference outweighed the triples in about half of 38 crystals that we compared. For some elements the pairs' strength can change abruptly with the number of neighbours, which put steps of up to 75 meV per atom in the energies of their measured crystals as we scaled the cells. Such steps turned up with Cr, Mn, Fe, Co, Ni, Ge, Mo, Tc, Ru, Pd, In, Sn, W, Re, Tl and Pb, though seldom with some of them."}, "structure": {"cell": {"a": 6.174}, "sites": [["Y", "4a", 0, 0, 0], ["Sb", "4b", 0.5, 0.5, 0.5]], "relaxed_in": "r²SCAN+D3", "starting_structure": "a measured one from the Crystallography Open Database", "before_relaxation": {"space_group": "Fm-3m", "cell": {"a": 6.164}, "sites": [["Y", "4a", 0, 0, 0], ["Sb", "4b", 0.5, 0.5, 0.5]]}}, "values": {"volume_Å3_per_atom": 29.42, "density_g_per_cm3": 5.95, "formation_energy_eV_per_atom": -1.414, "band_gap_eV": 0.0, "magnetic_order": "none"}, "measured": ["Measured at an unlisted temperature: a = 6.164 Å (Schmidt and McMasters, Journal of the Less-Common Metals 21, 415, 1970; COD 1539216). The relaxed volume is 0.5% larger."], "notes_on_the_results": {"notes": ["Relaxed YSb: space group Fm-3m, 2 atoms in the primitive cell, 29.42 Å³ per atom, 5.95 g/cm³", "Neighbours: Y has 6 Sb at 3.09 Å [octahedron]. Sb has 6 Y at 3.09 Å [octahedron].", "Formation energy: −1.414 eV per atom, from hcp Y (space group P6_3/mmc, ferromagnetic in r²SCAN+D3, unlike the real metal; the moments lower it by about 40 meV per atom) and rhombohedral Sb (space group R-3m).", "Magnetism: no moments. No lower state came from starting with parallel spins.", "Band gap (r²SCAN+D3): none, so it is a metal. Its electrons could fill whole bands, but these overlap the next by at least 0.91 eV. The density of states at the Fermi level, averaged over about 0.1 eV, is 0.11 per eV per atom."]}, "run_times": {"this_calculation": ["r²SCAN+D3 single point, 4 runs (2 atoms): from 1 s (1,024 k-points, light settings) to 4 s (1,024 k-points, spin-polarised, light settings) on 4 vCPUs, summing to 11 s.", "r²SCAN+D3 relaxation, 2 runs (2 atoms, 4 steps): 8 s (15×15×15 k-mesh) and 10 s (12×12×12 k-mesh) on 4 vCPUs.", "r²SCAN+D3 single point with band energies (2 atoms, 9×9×9 k-mesh, bands at 132 k-points): 4 s on 4 vCPUs (Intel Xeon).", "s-dftd3, D3 dispersion energies at several volumes (2 atoms): 1 s on 4 vCPUs (AMD EPYC).", "Together these used 2.3 vCPU-minutes."]}}